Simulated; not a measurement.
{"formula": "NaV2O5", "space_group": "Pmmn", "property": "relaxed structure and ground state", "method": {"name": "PBE0", "program": "dft", "in_general": "The crystal is relaxed with density functional theory in a plane-wave PAW code, using PBE0, a hybrid functional with a quarter of exact exchange, with spin. DFT starts from a learned potential's guess (PET-MAD or PET-OMat) where that lies near the starting structure, and from the starting structure too where the guess goes far. A few collinear magnetic orders are tried wherever a moment survives, and the relaxation keeps the starting symmetry unless such an order lowers it. All this is at 0 K, for perfectly ordered crystals, without zero-point energy, spin–orbit coupling, a Hubbard U or long-range dispersion forces. Here r²SCAN relaxes each crystal first and searches its magnetic orders. PBE0 then relaxes it again on a coarser k-mesh, and its energy is corrected to the usual mesh by the change that r²SCAN shows between the two. In HSE06, where we tested it, that leaves an error of about 2 meV per atom in an insulator, and up to 20 in a metal. Where both functionals give a crystal no moments and a gap of over 0.15 eV, and r²SCAN shows that the coarser mesh displaces its structure, that is corrected in the same way."}, "structure": {"origin_choice": 2, "cell": {"a": 3.58, "b": 11.213, "c": 4.993}, "sites": [["Na", "2a", 0.25, 0.25, 0.1274], ["V", "4e", 0.25, 0.6, 0.4007], ["O", "2b", 0.25, 0.75, 0.5296], ["O", "4e", 0.25, 0.0717, 0.4823], ["O", "4e", 0.25, 0.6189, 0.085]], "relaxed_in": "PBE0", "starting_structure": "a measured one from the Crystallography Open Database", "before_relaxation": {"space_group": "Pmmn", "origin_choice": 2, "cell": {"a": 3.61, "b": 11.311, "c": 4.8}, "sites": [["Na", "2a", 0.25, 0.25, 0.1408], ["V", "4e", 0.25, 0.5979, 0.3922], ["O", "2b", 0.25, 0.75, 0.5195], ["O", "4e", 0.25, 0.073, 0.4877], ["O", "4e", 0.25, 0.6145, 0.058]]}}, "values": {"volume_Å3_per_atom": 12.53, "density_g_per_cm3": 3.39, "band_gap_eV": 2.29, "least_direct_gap_eV": 2.29, "magnetic_order": "antiferromagnetic", "net_spin_moment_μB_per_formula_unit": 0.0, "largest_atomic_spin_moment_μB": 0.39}, "measured": ["Measured at 295 K: a = 3.610 Å, b = 11.311 Å and c = 4.800 Å (Meetsma et al., Acta Crystallographica C, 1998; COD 2007864). The relaxed volume is 2.3% larger. In the measured cell, the relaxed fractional coordinates put every atom within 0.14 Å of its measured place."], "notes_on_the_results": {"notes": ["Relaxed NaV₂O₅: space group Pmmn, 16 atoms in the primitive cell, 12.53 Å³ per atom, 3.39 g/cm³", "Neighbours: Na has 8 O (2 at 2.48, 4 at 2.55 and 2 at 2.67 Å). V has 5 O (1 at 1.59 and 4 at 1.80 to 1.97 Å) [VO₅ square pyramid]. O1 has 2 V at 1.80 Å (138° apart) and 2 Na at 2.48 Å. O2 has 3 V (2 at 1.91 and 1 at 1.97 Å) and 1 Na at 2.67 Å. O3 has 1 V at 1.59 Å and 2 Na at 2.55 Å. The shortest V–V distance is 3.04 Å, Na–V 3.40 Å and Na–Na 3.58 Å.", "Formation energy: −2.475 eV per atom, from bcc Na (space group Im-3m), bcc V (space group Im-3m) and O₂ molecules.", "Magnetism: antiferromagnetic, with no net moment. Spins are opposed in half of the V–V pairs at 3.04 Å and in none at 3.36 Å. The moments within atomic spheres, whose radii are about 0.4 of each atom's shortest bond and so grow with it, are V ±0.39, O1 ±0.15, O3 ±0.05 μB. r²SCAN searched the magnetic orders from 14 collinear starts, and its best with opposed spins was then relaxed in PBE0, as were parallel spins. In PBE0 it lies 8.4 meV per V below them. In r²SCAN itself, the best order with opposed spins lies 12.4 meV per V below parallel spins.", "r²SCAN had relaxed the crystal to 12.13 Å³ per atom.", "Band gap (PBE0): 2.29 eV, direct. That is in the zone of the magnetic cell, which is twice as large as the crystal's primitive cell and folds its bands. On this structure r²SCAN's gap is 0.87 eV, and its least direct gap is 0.89 eV."]}, "run_times": {"this_calculation": ["r²SCAN single point, 13 runs: from 5 s (16 atoms, 64 k-points, light settings) to 49 s (32 atoms, 18 k-points, spin-polarised) on 4 vCPUs (AMD EPYC), summing to 5.4 min.", "r²SCAN single point, 10 runs (spin-polarised): from 9 s (32 atoms, 32 k-points, light settings) to 55 s (32 atoms, 108 k-points) on 16 vCPUs, summing to 3.5 min.", "r²SCAN relaxation, 2 runs (spin-polarised): 63 s (32 atoms, 48 k-points, 5 steps) and 89 s (16 atoms, 100 k-points, 10 steps) on 16 vCPUs (AMD EPYC).", "PBE0 single point, 5 runs (spin-polarised): from 1.9 min (16 atoms, 36 k-points) to 7.6 min (32 atoms, 18 k-points) on 16 vCPUs, summing to 21 min.", "PBEsol+U single point, 2 runs (spin-polarised): 6 s (16 atoms, 18 k-points) and 18 s (32 atoms, 8 k-points) on 4 vCPUs (AMD EPYC).", "PBE0 relaxation, 2 runs (spin-polarised, 6 steps): 5.8 min (16 atoms, 36 k-points) and 30 min (32 atoms, 18 k-points) on 16 vCPUs.", "r²SCAN single point with band energies, 2 runs (32 atoms, 108 k-points, spin-polarised): 60 s (bands at 49 k-points) and 72 s (bands at 114 k-points) on 16 vCPUs (AMD EPYC).", "PBE0 single point with band energies (32 atoms, 18 k-points, bands at 7 k-points, spin-polarised): 5.2 min on 16 vCPUs (AMD EPYC).", "Together these used 19 vCPU-hours."]}}